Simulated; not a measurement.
{"formula": "CaCu3V4O12", "space_group": "R-3", "property": "plasma frequency and Fermi velocity", "method": {"name": "r²SCAN+U (U = 1 eV on V)", "program": "The DFT code and BoltzTraP2 26.3.1", "known_error": "In our tests on 28 metals, its plasma frequencies missed the measured ones by 13% in the median and were mostly too high, most of all in the magnets Fe and FeSn, at 1.7 and 2.6 times the measured."}, "notes": ["BoltzTraP2 interpolated the bands from 1576 irreducible k-points. The sums over the Fermi surface are at 300 K, without spin–orbit coupling, averaged over magnetic domains. The plasma frequency is Drude's, unscreened. All electrons are taken to have one mean free path λ, which isn't calculated. Correlations that make electrons heavier are left out.", "These figures depend on the U, and this method can leave a real Mott insulator metallic.", "These are the figures of the magnetic order that is given, and can change much with that order.", "The remaining notes are on the crystal's structure and ground state.", "The measured crystal that matches it was made under high pressure, and may be only metastable at normal pressure.", "r²SCAN binds monovalent Cu in oxides too weakly against divalent Cu and the metal, by about 0.1 eV for each Cu atom in our test against measurement. So it makes Cu₂O unstable against CuO and Cu, though the real one is stable.", "r²SCAN+U can choose the wrong magnetic order, or give one to a crystal that really has none.", "With a U, an order of the d orbitals can distort a crystal far more than it really does."], "caution": "Some of these results are doubtful; see the notes after them.", "values": {"plasma_frequency_eV": 0.43, "rms_fermi_velocity_1e5_m_per_s": 1.18, "resistivity_times_mean_free_path_1e-16_ohm_m2": 355, "lowest_plasma_frequency_eV": 0.42, "highest_plasma_frequency_eV": 0.45, "resistivity_times_mean_free_path_along_best_axis_1e-16_ohm_m2": 353, "resistivity_times_mean_free_path_along_worst_axis_1e-16_ohm_m2": 361, "spin_polarisation_of_current_percent": 100}, "structure": {"cell": {"a": 10.324, "c": 6.3}, "sites": [["Ca", "3a", 0, 0, 0], ["Cu", "9e", 0.5, 0, 0], ["V", "3b", 0, 0, 0.5], ["V", "9d", 0.5, 0, 0.5], ["O", "18f", 0.0183, 0.1593, 0.6789], ["O", "18f", 0.0443, 0.2645, 0.074]], "relaxed_in": "r²SCAN+U (U = 1 eV on V)", "starting_structure": "a measured one from the Crystallography Open Database"}, "ground_state": {"method": "r²SCAN+U", "program": "dft", "energy_above_hull_meV_per_atom": 17, "magnetic_order": "ferrimagnetic"}, "notes_on_the_results": {"notes": ["The plasma frequency is 0.42 eV in the ab plane and 0.45 along c, with a root mean square of 0.43.", "The resistivity times λ is 353 × 10⁻¹⁶ Ω m² in the ab plane and 361 along c, with a harmonic mean of 355.", "The mean plasma frequency is 0.43 eV for the majority spin and 0.00 eV for the minority spin, which add in squares. In these sums the two spins have 0.05 and 0.00 states per eV and atom. With one relaxation time, the current's spin polarisation is 100%, in favour of the majority spin.", "In this method it has few carriers, whose number rests on a slight overlap of the bands, so these figures are only rough.", "The remaining notes are on the crystal's structure and ground state.", "The crystal's relaxation began in space group Im-3 with 20 atoms in the primitive cell, and didn't keep that symmetry.", "The crystal comes out as a metal with its U, which suits insulators: a U favours moments, and an order of charges or orbitals that would open a gap can be missed."]}, "run_times": {"this_property": ["r²SCAN+U single point with band energies, 9 runs (20 atoms, 8×8×8 k-mesh, spin-polarised): from 84 s (bands at 320 k-points) to 2.0 min (bands at 226 k-points) on 16 vCPUs (AMD EPYC), summing to 15 min.", "BoltzTraP2, band interpolation and Boltzmann transport, 3 runs (20 atoms, 9 bands): from 4 s (226 irreducible k-points) to 10 s (1,576 irreducible k-points) on 4 vCPUs (Intel Xeon), summing to 19 s.", "Together these used 4.0 vCPU-hours."]}}